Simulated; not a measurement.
{"subject": "Diffusion of one F adatom on graphene", "series": ["Adatoms on graphene, in which the adatom changes", "F adatoms on free-standing monolayers, in which the monolayer changes"], "substrate": "The cell has C₅₀ and one adatom, in 12.27 × 12.27 Å at 60°, and is 15.5 Å high. The sheet is free-standing, with no atom held, and its unstrained r²SCAN+rVV10 lattice constant is 2.455 Å. The clean slab was relaxed in each semilocal method, also from one random shake, which found nothing lower by over 0.02 eV.", "method": {"r²SCAN+rVV10": "Plane-wave PAW in the DFT code, with a cutoff of 570 eV (the middle of a smooth one), 4 × 4 k-points centred on Γ, Gaussian smearing of 0.05 eV extrapolated to zero, and a dipole correction. Spin is collinear, with a free moment. Each site and saddle is converged to 0.03 eV/Å on DFT's own forces, and each saddle's DFT curvature along its path is negative or nearly zero, unless a doubt says otherwise. Forces had an SCF tolerance of 1e-6 eV an atom, which is looser than the default. Each energy had the default, and the program's search for lower electronic states.", "rev-vdW-DF2": "Converged in the same way at its own lattice constant (+0.4%), with a cutoff of 510 eV. Its points began at r²SCAN+rVV10's, and it had no search of its own for other sites or paths.", "PBEsol": "Converged in the same way at its own lattice constant (+0.2%), with a cutoff of 510 eV. Its points began at r²SCAN+rVV10's, and it had no search of its own for other sites or paths.", "search": "The learned potential PET-MAD-S v1.6.0 and then PET-OMAD-S v1.0.0, corrected to this case's 13 r²SCAN+rVV10 points, proposed the structures. From 4 unlike places it found 1 site and traced 1 path between sites. Exchange with the surface's atoms isn't covered. Every energy here is DFT's, but which sites a saddle joins, and the stability of each point in other directions, rest on that corrected potential.", "left_out": "The energies have no zero-point or thermal part, and no spin–orbit coupling. The cell is neutral, and the surface has no defects but those named."}, "known_errors": ["Against 87 measured barriers on flat faces, mostly of metals, r²SCAN+rVV10's median error is 26% (0.08 eV), more often too high than too low, which misses our mark of 20%. Between cases that share an adatom or a substrate and differ by over 0.1 eV, it has the right order in 169 of 186 pairs, with a mean error of 47% of the mean difference. The measurements have errors too, and those of different laboratories sometimes differ severalfold. Only 9 of them aren't on metals (Ge(001), Si(001), TiO2(110), graphene), and there the median error is 31% (0.09 eV), or 26% in PBEsol.", "Against 26 measured adsorption energies of metal atoms, nearly all on metals, r²SCAN+rVV10's median error is 26% (0.53 eV; always guessing the measured median gives 15%), and it binds too strongly in 21. That misses our mark of 10%.", "A harder search from other starts, begun on another potential, was made for 10 random cases of this sort. It changed 1 of 8 barriers by over 0.03 eV (+0.03 eV), and 1 more had a value in only one of the searches. Rearranged structures are only met by chance, and it met one over 0.1 eV below the usual search's lowest in none of those cases. In one its lowest site was 0.4 eV (15%) higher.", "In 5 random cases on sheets, a wider cell changed barriers by a mean of 0.01 eV (2% of their mean size) and at most 0.02 eV, and adsorption energies by a mean of 0.03 eV (1% of their mean size) and at most 0.08 eV. In 1 case the larger cell gave no barrier."], "meanings": "An adsorption energy is from the clean slab and the free atom, and is negative where the atom binds. A barrier for hopping is the highest saddle on the lowest route that was found from the adatom's lowest site to a copy of it, less that site's energy. A structure counts as rearranged, and not as a site, if an atom of the slab has left its place, or if the adatom lies over 2 Å below where it would touch the slab from above (by covalent radii).", "energies_eV": {"barrier for hopping, in the easiest direction": {"r²SCAN+rVV10": 0.308, "rev-vdW-DF2": 0.238, "PBEsol": 0.403}, "adsorption energy": {"r²SCAN+rVV10": -1.543, "rev-vdW-DF2": -1.9, "PBEsol": -2.051}, "adsorption energy in the rearranged structure": {"r²SCAN+rVV10": -1.543}}, "agreement_between_methods": ["The barrier for hopping spans 0.165 eV among these 3 methods, or 52% of their mean size.", "The adsorption energy spans 0.508 eV among these 3 methods, or 28% of their mean size.", "They agree on the sign of each energy that more than one of them gives."], "rates_per_second": {"about": "At 25, 100, 250 and 400 °C, for crossing one copy of that saddle from the site that its barrier counts from, by transition-state theory with no tunnelling or recrossing. Every method takes r²SCAN+rVV10's prefactors, which treat the adatom alone, on a held slab, as a quantum harmonic oscillator. The prefactors haven't been checked against measurements, and an error of 0.1 eV in a barrier changes a rate 49-fold at 25 °C and 5.6-fold at 400 °C.", "hopping, in the easiest direction": {"prefactor": "6.6e13, 6.1e13, 5.6e13, 5.4e13 (from vibrations of 7.1, 7.1 and 13.2 THz at the site, and 2.3 and 5.5 THz across the saddle)", "r²SCAN+rVV10": "4.1e8, 4.2e9, 6.1e10, 2.7e11", "rev-vdW-DF2": "6.3e9, 3.7e10, 2.9e11, 9.0e11", "PBEsol": "1.0e7, 2.2e8, 7.4e9, 5.2e10", "fastest_over_slowest": "6.2e2, 1.7e2, 39, 17"}}, "routes_in_r²SCAN+rVV10": {"barrier for hopping, in the easiest direction": "Routes of this height span the whole plane. On the corrected potential one of them has 2 moves, of 1.4 and 1.4 Å, and advances by (-2.5, 0.0) Å."}, "sites_and_saddles_in_r²SCAN+rVV10": {"lowest site": {"place": "the site above C", "nearest_neighbours_A": "1 C at 1.52", "height_over_the_clean_slab's_outermost_atom_A": 1.97, "most_displaced_atom_of_the_slab": "C, by 0.44 Å", "adatom's_Bader_charge_e": -0.6, "adatom's_Hirshfeld_moment_muB": 0.02, "cell's_moment_muB": 0.25, "change_in_the_work_function_eV": 0.81, "atoms_around_the_adatom_A": "F 0.00 0.00 0.00; C 0.00 0.00 -1.52; C 1.25 0.72 -1.85; C -1.25 0.72 -1.85; C 0.00 -1.44 -1.85; C 1.23 2.12 -1.92; C 2.45 0.01 -1.92; C -2.45 0.01 -1.92; C -1.22 -2.13 -1.92; C -1.23 2.12 -1.92; C 1.22 -2.13 -1.92; C 0.00 2.84 -1.92; C -2.46 -1.42 -1.92; C 2.46 -1.42 -1.92"}, "saddle of the hop": {"energy_over_the_lowest_site_eV": 0.308, "place": "a bond's middle", "nearest_neighbours_A": "2 C at 2.26", "height_over_the_clean_slab's_outermost_atom_A": 2.17, "most_displaced_atom_of_the_slab": "C, by 0.03 Å", "adatom's_Bader_charge_e": -0.61, "adatom's_Hirshfeld_moment_muB": 0.25, "cell's_moment_muB": 0.26, "change_in_the_work_function_eV": 1.42, "adatom's_rough_share_of_the_motion_along_the_path": 0.91, "atoms_around_the_adatom_A": "F 0.00 0.00 0.00; C 0.62 -0.35 -2.14; C -0.62 0.36 -2.14; C 0.61 -1.77 -2.17; C 1.84 0.36 -2.17; C -1.84 -0.35 -2.17; C -0.62 1.77 -2.17; C -0.61 -2.48 -2.17; C -1.84 -1.77 -2.17; C 1.84 1.77 -2.17; C 0.61 2.48 -2.17; C 1.84 -2.48 -2.18; C 3.07 -0.35 -2.18; C -3.07 0.36 -2.17; C -1.84 2.48 -2.17; C 3.07 -1.77 -2.17; C -3.07 1.77 -2.17"}, "rearranged structure": {"energy_over_the_lowest_site_eV": 0.0, "place": "beneath the surface", "nearest_neighbours_A": "1 C at 1.52", "height_over_the_clean_slab's_outermost_atom_A": -1.97, "most_displaced_atom_of_the_slab": "C, by 0.45 Å", "adatom's_Bader_charge_e": -0.6, "adatom's_Hirshfeld_moment_muB": 0.02, "cell's_moment_muB": 0.25, "change_in_the_work_function_eV": 0.4, "atoms_around_the_adatom_A": "F 0.00 0.00 0.00; C 0.00 0.00 1.52; C -1.25 0.72 1.85; C 0.00 -1.44 1.85; C 1.25 0.72 1.85; C -2.45 0.01 1.92; C 1.23 2.12 1.92; C 2.45 0.01 1.92; C 1.22 -2.13 1.92; C -1.22 -2.13 1.92; C -1.23 2.12 1.92; C 2.46 -1.42 1.92; C -2.46 -1.42 1.92; C 0.00 2.84 1.92"}}, "clean_surface": {"work_function_eV": {"r²SCAN+rVV10": 4.27, "rev-vdW-DF2": 4.4, "PBEsol": 4.31}}, "free_atom": {"moment_muB": {"r²SCAN+rVV10": 1.0, "rev-vdW-DF2": 1.0, "PBEsol": 1.0}}, "run_times": ["r²SCAN+rVV10 scan of a sheet's lattice constant in the DFT code (2 atoms): 6 s on 8 vCPUs (AMD EPYC).", "r²SCAN+rVV10 relaxation of a clean slab (50 atoms): 67 s on 16 vCPUs (AMD EPYC).", "search for sites and paths on the learned potential PET-MAD-S v1.6.0 (51 atoms): 42 s on 8 vCPUs (Intel Xeon).", "r²SCAN+rVV10 single points that steer the search in the DFT code, 2 runs (51 atoms): 62 to 133 s each on 16 vCPUs (AMD EPYC, AMD EPYC 9755).", "search for sites and paths on the learned potential PET-OMAD-S v1.0.0, corrected to the DFT points so far, 2 runs (51 atoms): 52 to 93 s each on 8 vCPUs (AMD EPYC, Intel Xeon).", "r²SCAN+rVV10 points that settle a minimum, and its search for lower states, in the DFT code, 2 runs (51 atoms): 385 to 460 s each on 16 vCPUs (AMD EPYC 9755, Intel Xeon 6975P-C).", "r²SCAN+rVV10 points that settle a saddle, and its search for lower states, in the DFT code (51 atoms): 407 s on 16 vCPUs (AMD EPYC 9755).", "r²SCAN+rVV10 single point of a clean slab, with the search for lower states, in the DFT code (50 atoms): 67 s on 16 vCPUs (AMD EPYC).", "r²SCAN+rVV10 states of a free atom in the DFT code (1 atoms): 36 s on 8 vCPUs (AMD EPYC).", "r²SCAN+rVV10 single points for the adatom's vibrations in the DFT code, 2 runs (51 atoms): 236 to 304 s each on 16 vCPUs (AMD EPYC, Intel Xeon).", "rev-vdW-DF2 scan of a sheet's lattice constant in the DFT code (2 atoms): 8 s on 8 vCPUs (AMD EPYC).", "rev-vdW-DF2 relaxation of a clean slab, 2 runs (50 atoms): 6 to 47 s each on 16 vCPUs (AMD EPYC).", "rev-vdW-DF2 single point of a clean slab, with the search for lower states, in the DFT code (50 atoms): 53 s on 16 vCPUs (AMD EPYC 9R45).", "rev-vdW-DF2 states of a free atom in the DFT code (1 atoms): 24 s on 8 vCPUs (AMD EPYC).", "rev-vdW-DF2 points that settle a minimum, and its search for lower states, in the DFT code (51 atoms): 158 s on 16 vCPUs (Intel Xeon).", "rev-vdW-DF2 points that settle a saddle, and its search for lower states, in the DFT code (51 atoms): 112 s on 16 vCPUs (AMD EPYC).", "PBEsol scan of a sheet's lattice constant in the DFT code (2 atoms): 5 s on 8 vCPUs (AMD EPYC).", "PBEsol relaxation of a clean slab, 2 runs (50 atoms): 5 to 38 s each on 16 vCPUs (AMD EPYC).", "PBEsol single point of a clean slab, with the search for lower states, in the DFT code (50 atoms): 57 s on 16 vCPUs (Intel Xeon).", "PBEsol states of a free atom in the DFT code (1 atoms): 11 s on 8 vCPUs (AMD EPYC).", "PBEsol points that settle a minimum, and its search for lower states, in the DFT code (51 atoms): 198 s on 16 vCPUs (AMD EPYC 9755).", "PBEsol points that settle a saddle, and its search for lower states, in the DFT code (51 atoms): 148 s on 16 vCPUs (Intel Xeon)."]}